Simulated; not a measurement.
{"formula": "Ag(O2)2F", "space_group": "C2/m", "property": "effective masses", "method": {"name": "r²SCAN+rVV10 without spin–orbit coupling or phonons, as the bare bands' conductivity masses, averaged over each edge's carriers at 300 K", "program": "The DFT code and BoltzTraP2 26.3.1", "known_error": "We have no test on magnets, whose masses depend strongly on the functional."}, "notes": ["A carrier's mass is the harmonic mean over directions.", "The distance to the next band is the least at one k-point, among the states within 0.1 eV of the edge.", "The moments are held in their order, which a real crystal may have lost at 300 K. Another order, even of nearly the same energy, can halve or double a heavy mass.", "Coordinates of k are in the reciprocal axes of the conventional cell.", "The remaining notes are on the crystal's structure and ground state.", "Where the moments lie on non-metals, the gap in r²SCAN+rVV10 can be far narrower than a hybrid functional's.", "r²SCAN+rVV10 can choose the wrong magnetic order, or give one to a crystal that really has none."], "caution": "Some of these results are doubtful; see the notes after them.", "structure": {"cell": {"a": 4.911, "b": 8.453, "c": 4.125, "beta": 104.34}, "sites": [["Ag", "2a", 0, 0, 0], ["O", "8j", 0.027, 0.3312, 0.6513], ["F", "2c", 0, 0, 0.5]], "relaxed_in": "r²SCAN+rVV10", "starting_structure": "a calculated one from the Alexandria database"}, "values": {"electron_mass_mₑ": 1.6, "electron_masses_by_direction_mₑ": {"at 10° from [101]": 1.3, "along b": 1.5, "at 20° from [10−1]": 2.2}, "electron_density_of_states_mass_mₑ": 2.3, "effective_density_of_conduction_states_at_300_K_per_cm3": 8.9e+19, "conduction_bottom_at": "near k = (0.66, 0, −0.5)", "distance_to_the_next_conduction_band_of_its_spin_eV": 0.44, "hole_mass_mₑ": 1.8, "hole_masses_by_direction_mₑ": {"at 12° from the normal to the ab plane": 1.4, "at 12° from a": 1.9, "along b": 2.4}, "hole_density_of_states_mass_mₑ": 2.6, "effective_density_of_valence_states_at_300_K_per_cm3": 1.1e+20, "valence_top_at": "near k = (0.66, 0, −0.5)", "distance_to_the_next_valence_band_of_its_spin_eV": 0.78}, "ground_state": {"method": "r²SCAN+rVV10", "program": "dft", "energy_above_hull_meV_per_atom": 67, "magnetic_order": "antiferromagnetic"}, "notes_on_the_results": {"notes": ["The gap of these bands, 1.16 eV, is well under HSE06's, 2.49, so their edges may be other states than the real ones, or have other shapes.", "The remaining notes are on the crystal's structure and ground state.", "The crystal's relaxation began in space group P-1 with 6 atoms in the primitive cell, and ended within 0.03 Å of the higher symmetry of space group C2/m."]}, "run_times": {"this_property": ["r²SCAN+rVV10 single point with band energies, 6 runs (6 atoms, 512 k-points, spin-polarised): from 16 s (bands at 2 k-points) to 26 s (bands at 320 k-points) on 16 vCPUs (AMD EPYC), summing to 2.0 min.", "BoltzTraP2, band interpolation and Boltzmann transport (6 atoms, 6 bands, 740 irreducible k-points): 30 s on 4 vCPUs (AMD EPYC).", "Together these used 35 vCPU-minutes."]}}